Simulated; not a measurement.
{"formula": "Pb", "space_group": "Fm-3m", "property": "the elastic constants, and the bulk, shear and Young's moduli", "method": {"name": "small strains, starting from the crystal as relaxed in AM05", "program": "VASP 6.6.1", "run_in": "AM05", "as_run": ["VASP strained the relaxed crystal, in AM05."], "in_general": "The cell is strained slightly along each independent direction, its atoms are relaxed, and the elastic constants are read from the stresses, in the ground state's own method and magnetic order. The moduli are Hill's means for a dense polycrystal at 0 K. They say how a perfect crystal gives at first, and nothing of when it yields or breaks. Our DFT code, VASP or ABINIT gives the forces and stresses, and our own scripts fit the constants to them. Outside our DFT code they also relax the atoms, and they correct VASP's stress for its cutoff."}, "notes": ["VASP strained the relaxed crystal, in AM05."], "values": {"bulk_modulus_in_GPa": 45, "shear_modulus_in_GPa": 13, "Young's_modulus_in_GPa": 35}, "structure": {"cell": {"a": 4.945}, "sites": [["Pb", "4a", 0, 0, 0]], "relaxed_in": "AM05", "starting_structure": "a measured one from the Crystallography Open Database"}, "notes_on_the_results": {"notes": ["Elastic constants in GPa (atoms relaxed under strains of about 2%): C₁₁ = 54.0, C₁₂ = 41.1, C₄₄ = 20.1.", "A polycrystal, by Hill's mean: bulk modulus 45.4 GPa, shear modulus 12.7 GPa, Young's modulus 34.9 GPa, Poisson's ratio 0.37."]}, "run_times": {"this_calculation": ["The learned potential PET-OMat, finite-difference Hessian to precondition DFT's relaxation, 2 runs (1 atom): 1 s each on 4 vCPUs (AMD EPYC).", "VASP, AM05 relaxation in a fixed cell for the elastic constants, 2 runs (1 atom, 23×23×23 k-mesh, 1 step): 28 to 39 s each on 16 vCPUs (AMD EPYC).", "Together these used 18 vCPU-minutes."]}}